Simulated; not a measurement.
{"formula": "C28H46Pb", "space_group": "P-1", "property": "relaxed structure and formation energy", "method": {"name": "r²SCAN+rVV10", "program": "dft", "known_error": "On molecular and organic crystals with hydrogen in our tests, none with a Hubbard U, it put 14 formation energies 0.1 eV per atom below their measured enthalpies, and made volumes 5% too small, on average. Its competing phases and elements may have used any of our builds. Put on one zero, their energies agreed within 0.13 meV per atom in nine of ten, but about one magnetic run in fifty ended in another state."}, "notes": ["The values with spin–orbit coupling rest on a further run, with no atom moved. All the others leave it out.", "The hull is built from a list of measured and predicted phases of these elements, in the same method. Most of those were relaxed by a learned potential and then loosely by DFT, which in a few left the potential's cell as it was.", "Without spin–orbit coupling, which lowers free atoms of Tl, Pb, Bi and Po, the cohesive energy is too high.", "The formation energy leaves out zero-point energy, which matters with so much hydrogen.", "The cohesive energy is relative to free atoms, and not to free molecules.", "An organic compound can lie far above the hull and still keep, since its bonds change only over high barriers.", "The groups are judged by their atoms' distances, and leave out bonds to metals.", "A label such as C1 counts that element's sites, in the structure's order.", "The formation energy is relative to fcc Pb, graphite and H₂ molecules.", "Our list of phases has no other structure of this formula, so none was compared.", "In a crystal of molecules, the gap in r²SCAN+rVV10 was typically 35 to 45% narrower than by G₀W₀ in our tests.", "With spin–orbit coupling a gap in r²SCAN+rVV10 is usually too narrow, so it needn't be nearer the real one than the gap without."], "values": {"formation_energy_eV_per_atom": -0.113, "energy_above_hull_meV_per_atom": 84, "cohesive_energy_eV_per_atom": 4.47, "band_gap_eV": 3.0, "gap_is_direct": true, "least_direct_gap_eV": 3.0, "density_g_per_cm3": 1.56, "volume_Å3_per_atom": 8.39, "magnetic_order": "none", "formation_energy_with_spin_orbit_eV_per_atom": -0.111, "band_gap_with_spin_orbit_eV": 2.57, "least_direct_gap_with_spin_orbit_eV": 2.57, "covalent_groups_of_non_metals_per_formula_unit": {"C14H23": 2}, "dimensions_of_bonding": 0, "is_polar": false, "nearest_neighbours_Å": {"C–H": 1.08, "C–C": 1.42, "Pb–C": 2.75}, "neighbours": {"Pb": "10 C at 2.75 to 2.79 Å", "C1, C7 and C13": "1 H at 1.10 Å and 3 C at 1.50 to 1.53 Å", "C2, C5, C8, C9, C12 and C14": "3 H at 1.09 to 1.10 Å and 1 C at 1.53 Å", "C3, C6 and C10": "3 C at 1.42 to 1.51 Å and 1 Pb at 2.75 to 2.79 Å", "C4 and C11": "1 H at 1.08 Å, 2 C at 1.42 Å (C–C–C 109°) and 1 Pb at 2.76 to 2.78 Å", "H1, H2, H3, H4, H5, H6, H7, H8, H9, H10, H11, H12, H13, H14, H15, H16, H17, H18, H19, H20, H21, H22 and H23": "1 C at 1.08 to 1.10 Å"}, "lowest_mixture_of_other_formulas": [{"formula": "CH4", "space_group": "I-43m", "share_of_atoms": 0.767, "formation_energy_eV_per_atom": -0.258, "structure_is_from": "the Materials Project"}, {"formula": "C", "share_of_atoms": 0.22}, {"formula": "Pb", "share_of_atoms": 0.013}], "energy_above_that_mixture_meV_per_atom": 84}, "structure": {"cell": {"a": 8.266, "b": 9.324, "c": 9.49, "alpha": 74.48, "beta": 85.64, "gamma": 63.42}, "sites": [["Pb", "1a", 0, 0, 0], ["C", "2i", 0.0198, 0.2439, 0.25], ["C", "2i", 0.0666, 0.5969, 0.6975], ["C", "2i", 0.1152, 0.7633, 0.8421], ["C", "2i", 0.1723, 0.6702, 0.9898], ["C", "2i", 0.1914, 0.2316, 0.17], ["C", "2i", 0.219, 0.8534, 0.7954], ["C", "2i", 0.21, 0.9652, 0.6458], ["C", "2i", 0.2549, 0.1059, 0.6509], ["C", "2i", 0.3029, 0.5782, 0.3053], ["C", "2i", 0.3119, 0.6993, 0.0353], ["C", "2i", 0.3395, 0.813, 0.9146], ["C", "2i", 0.3372, 0.8648, 0.5447], ["C", "2i", 0.4162, 0.6201, 0.1811], ["C", "2i", 0.4919, 0.729, 0.2174], ["H", "2i", 0.0274, 0.4071, 0.3748], ["H", "2i", 0.0589, 0.1383, 0.3473], ["H", "2i", 0.1072, 0.4873, 0.791], ["H", "2i", 0.0711, 0.0214, 0.5986], ["H", "2i", 0.1194, 0.5885, 0.0562], ["H", "2i", 0.1601, 0.3337, 0.0709], ["H", "2i", 0.1877, 0.5874, 0.6381], ["H", "2i", 0.1636, 0.1832, 0.7191], ["H", "2i", 0.1869, 0.6913, 0.3197], ["H", "2i", 0.2508, 0.4965, 0.2847], ["H", "2i", 0.2453, 0.1859, 0.541], ["H", "2i", 0.2602, 0.1156, 0.1369], ["H", "2i", 0.2871, 0.2375, 0.2391], ["H", "2i", 0.3002, 0.7707, 0.5305], ["H", "2i", 0.3351, 0.9453, 0.4367], ["H", "2i", 0.3842, 0.5154, 0.4086], ["H", "2i", 0.3932, 0.0567, 0.695], ["H", "2i", 0.3811, 0.8486, 0.2232], ["H", "2i", 0.4367, 0.8613, 0.9133], ["H", "2i", 0.4169, 0.2469, 0.8646], ["H", "2i", 0.4331, 0.3291, 0.6767], ["H", "2i", 0.4763, 0.801, 0.5912], ["H", "2i", 0.5314, 0.5026, 0.1733]], "relaxed_in": "r²SCAN+rVV10", "before_relaxation": {"source": "a measured one from the Crystallography Open Database", "space_group": "P-1", "cell": {"a": 8.475, "b": 9.318, "c": 9.677, "alpha": 75.71, "beta": 84.99, "gamma": 63.75}, "sites": [["Pb", "1a", 0, 0, 0], ["C", "2i", 0.0239, 0.2337, 0.2525], ["C", "2i", 0.0554, 0.6139, 0.6872], ["C", "2i", 0.1095, 0.7692, 0.8396], ["C", "2i", 0.1602, 0.6767, 0.9821], ["C", "2i", 0.1903, 0.2242, 0.172], ["C", "2i", 0.2139, 0.8554, 0.7967], ["C", "2i", 0.2141, 0.9628, 0.6514], ["C", "2i", 0.2507, 0.1053, 0.6593], ["C", "2i", 0.2808, 0.5974, 0.2919], ["C", "2i", 0.2972, 0.7031, 0.0279], ["C", "2i", 0.3287, 0.8126, 0.9135], ["C", "2i", 0.3473, 0.8597, 0.5554], ["C", "2i", 0.3974, 0.6227, 0.1694], ["C", "2i", 0.4922, 0.7169, 0.2007], ["H", "2i", 0.021, 0.384, 0.377], ["H", "2i", 0.053, 0.138, 0.337], ["H", "2i", 0.093, 0.516, 0.768], ["H", "2i", 0.102, 0.005, 0.61], ["H", "2i", 0.112, 0.597, 0.036], ["H", "2i", 0.164, 0.31, 0.089], ["H", "2i", 0.166, 0.6, 0.637], ["H", "2i", 0.171, 0.166, 0.72], ["H", "2i", 0.2, 0.704, 0.306], ["H", "2i", 0.236, 0.522, 0.267], ["H", "2i", 0.24, 0.177, 0.571], ["H", "2i", 0.251, 0.122, 0.127], ["H", "2i", 0.269, 0.215, 0.229], ["H", "2i", 0.322, 0.774, 0.547], ["H", "2i", 0.349, 0.928, 0.459], ["H", "2i", 0.35, 0.538, 0.374], ["H", "2i", 0.371, 0.065, 0.699], ["H", "2i", 0.401, 0.814, 0.213], ["H", "2i", 0.407, 0.854, 0.917], ["H", "2i", 0.431, 0.261, 0.876], ["H", "2i", 0.455, 0.334, 0.711], ["H", "2i", 0.461, 0.814, 0.6], ["H", "2i", 0.481, 0.526, 0.171]]}}, "measured": ["The calculation began from the structure of COD 4300036 (Inorganic Chemistry, 2000, doi:10.1021/ic9905401)."], "notes_on_the_results": {"notes": ["DFT reaches this structure both by itself and after a learned potential has taken the relaxation's first steps. No distortion of lower symmetry was looked for, except any that an order of spins or orbitals brings, so the crystal may be unstable against one.", "Its volume ends 5% smaller than in the measured structure from which it began. The calculation leaves out thermal and zero-point expansion.", "The strongest bonds, judged by their lengths, form separate PbC₂₈H₄₆ groups, and the shortest contact between those is H–H at 2.21 Å. Between atoms other than H it is C–C at 3.52 Å.", "No moments survive from a start with parallel spins.", "The band gap is direct, at the zone-boundary point k = (0.5, 0, −0.5). The conduction bands are as low at the zone-boundary point k = (0, 0.5, 0.5), to within 0.01 eV. Here k is in the reciprocal axes of the conventional cell."]}, "run_times": {"relaxation_and_ground_state": ["The learned potential PET-MAD, first guess at the structure, which DFT may not use (75 atoms): 49 s on 4 vCPUs (AMD EPYC).", "r²SCAN+rVV10 single point, 3 runs (75 atoms): from 6 s (12 k-points) to 45 s (18 k-points, spin-polarised) on 16 vCPUs (Intel Xeon), summing to 67 s.", "r²SCAN+rVV10 relaxation, 3 runs (75 atoms): from 24 s (18 k-points, 10 steps) to 31 s (12 k-points, 10 steps) on 16 vCPUs (Intel Xeon), summing to 84 s.", "r²SCAN+rVV10 single point with band energies, 3 runs (75 atoms, 18 k-points): from 16 s (bands at 15 k-points) to 53 s (bands at 96 k-points) on 16 vCPUs (Intel Xeon), summing to 91 s.", "r²SCAN+rVV10+SOC single point with band energies, 2 runs (75 atoms, 12 k-points): 22 s (bands at 12 k-points) and 23 s (with a search for the band edges over many further k-points) on 16 vCPUs (Intel Xeon).", "Together these used 80 vCPU-minutes."]}}